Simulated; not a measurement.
{"formula": "CaLaPd2P2", "space_group": "P6_3/mmc", "property": "optical response and colour of a metal", "method": {"name": "r²SCAN", "program": "dft", "known_error": "In our tests on 21 metals, its reflectance near 633 nm missed the measured one by 4 percentage points in the median, but by 19 to 28 in copper, TiN and AuAl₂, and in an earlier test by 38 in VN."}, "notes": ["The spectrum is that of independent particles, without local fields or spin–orbit coupling. The free electrons' damping isn't calculated, but taken as 0.1 eV. The transitions between bands are smeared by 0.1 eV, and their lifetimes, which would smooth peaks and dips, are left out.", "A reflectance is a flat surface's at normal incidence, and the colour is that of its mirror reflection in daylight. They and ε are means over polarisations. The film is free-standing and has that mean ε, and the sunlight is AM1.5G. The sphere is far smaller than the wavelength, and a value for a range is a mean over photon energy. The dip is the lowest clear local minimum from 390 to 750 nm, and its place is only rough.", "r²SCAN misplaces the f levels of La, so the transitions from or to them are unreliable.", "The lowest plasmon is taken as the first energy at which ε₁ rises through zero with an ε₂ under 2, or under 5 if that zero is sharp. The strongest peak of energy loss can lie far higher. Over 8 eV ε₁ often grazes zero, so the plasmon can be many eV wide, and another zero could have counted. Its energy hasn't been tested against measurement."], "values": {"unscreened_plasma_energy_of_free_electrons_eV": 3.75, "least_unscreened_plasma_energy_over_polarisations_eV": 0.6, "polarisation_of_plasmon_and_onset": "across c", "lowest_plasmon_eV": 14.14, "interband_onset_eV": null, "reflectance_percent": {"450 nm": 38, "550 nm": 34, "633 nm": 38, "650 nm": 39}, "permittivity_at_633_nm": {"ε1": 3.6, "ε2": 10}, "dip_in_reflectance": {"wavelength_nm": 550, "reflectance_percent": 34}, "interband_ε2": {"0.5 eV": 22, "0.75 eV": 17, "1 eV": 12, "1.25 eV": 10, "1.5 eV": 11, "2 eV": 9.8, "3 eV": 11, "5 eV": 7.2}, "colour_CIELAB": {"L*": 66, "a*": 4, "b*": -4, "C*": 5}, "sunlight_absorbed_by_an_opaque_piece_percent": 55, "daylight_through_a_10_nm_film_percent": 44, "width_of_hyperbolic_range_eV": 0.39, "absorption_of_a_small_sphere_in_water_um2_per_um3": {"400 to 700 nm": 17, "700 to 1350 nm": 9.0}, "mean_interband_ε2_from_800_to_2500_nm": 14}, "structure": {"cell": {"a": 4.173, "c": 16.259}, "sites": [["Ca", "2b", 0, 0, 0.25], ["La", "2a", 0, 0, 0], ["Pd", "4f", "1/3", "2/3", 0.132], ["P", "4f", "1/3", "2/3", 0.6221]], "relaxed_in": "r²SCAN", "starting_structure": "a calculated one, made by putting other elements into a structure from the Materials Project or the Crystallography Open Database and relaxing it with the learned potential PET-OMat"}, "ground_state": {"method": "r²SCAN", "program": "dft", "energy_above_hull_meV_per_atom": 0, "magnetic_order": "none"}, "notes_on_the_results": {"notes": ["The free electrons' plasma energy is 3.75 eV (4.6 across c and 0.6 along c). The plasmon is given for light polarised across c, where the crystal conducts best. That polarisation's ε₁ first rises through zero at 1.39 eV, but with an ε₂ of 11 that is too damped to count as a plasmon. The lowest zero that is sharp, or has little loss, is the plasmon at 14.14 eV.", "Up to 8 eV, the mean ε₂ of the transitions between bands has local peaks of 24 at 0.6 eV and 12 at 2.8 eV. For light polarised across c, the ε₂ of the transitions between bands is already over 1 at 0.3 eV, the lowest energy that is looked at, so no onset is given. A clear window, in which it stays under 1 just above the plasmon, is looked for only where the plasmon lies under 5 eV.", "The absorption of a small sphere of it in water has no strong, clear peak between 0.5 and 5 eV, but rises to 46 μm² per μm³ by 5 eV. The sphere's plasmon needs ε₁ near −3.5 and a small ε₂.", "From 0.59 eV to 0.98 eV the crystal is hyperbolic: ε₁ is negative for one polarisation and positive for another, and in both larger in size than ε₂. The loss matters least at 0.76 eV, where ε is −29 + 24i across c and 17 + 10i along c. Its lower end is set by the negative ε₁, and just beyond it ε is −42 + 42i across c. Its upper end is set by the negative ε₁, and just beyond it ε is −15 + 15i across c. The next widest such range is from 0.30 to 0.55 eV."]}, "run_times": {"this_property": ["r²SCAN single point with independent-particle optics (12 atoms, 363 k-points, 193 bands, k·p interpolation between the k-points): 1.8 min on 4 vCPUs (AMD EPYC)."]}}